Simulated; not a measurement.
{"formula": "ZnAl2O4", "space_group": "Fd-3m", "property": "the optical frequencies, with the atoms that move in each", "method": {"name": "lattice dynamics at Γ, starting from the crystal as relaxed in r²SCAN", "program": "our DFT code", "run_in": "r²SCAN", "as_run": ["Our DFT code calculated the vibrations at Γ by perturbation theory in r²SCAN, for the relaxed crystal."], "in_general": "The harmonic frequencies at the zone centre of the primitive cell are calculated in the ground state's own method and magnetic order, for a metal or an insulator. They leave out the longitudinal shift, anharmonicity and the rest of the zone, so they can't show that a crystal is stable. Against 15 or more crystals' measurements, r²SCAN's and HSE06's highest frequency was typically 2 or 3% off, more if soft. Our DFT code gives the force constants, or VASP the forces on displaced atoms, from which our own scripts take them. The scripts impose the crystal's symmetry and the acoustic sum rule, and find the modes."}, "notes": ["Our DFT code calculated the vibrations at Γ by perturbation theory in r²SCAN, for the relaxed crystal."], "values": {"lowest_optical_vibration_at_Γ_in_cm⁻¹": 193, "highest_vibration_at_Γ_without_the_longitudinal_shift_in_cm⁻¹": 781}, "structure": {"origin_choice": 2, "cell": {"a": 8.079}, "sites": [["Zn", "8a", 0.125, 0.125, 0.125], ["Al", "16d", 0.5, 0.5, 0.5], ["O", "32e", 0.2641, 0.2641, 0.2641]], "relaxed_in": "r²SCAN", "starting_structure": "a measured one from the Crystallography Open Database"}, "notes_on_the_results": {"notes": ["Optical vibrations at Γ in cm⁻¹, each with the element that has the largest share of its kinetic energy: 193 (×3, 94% Zn), 220 (×3, 56% Zn), 257 (×3, 80% Al), 361 (×3, 100% O), 397 (×2, 100% Al), 422 (×2, 100% O), 470 (×3, 80% O), 483 (×3, 62% Al), 507 (×3, 95% O), 549 (×3, 51% O), 604 (×2, 100% O), 657 (×3, 57% O), 660 (×3, 99% O), 671 (100% Al), 769 (100% O), 781 (100% O). In a polar crystal these are the transverse frequencies.", "Each element's frequency in cm⁻¹, if one of its atoms moved in every primitive cell, all in step, with the other atoms held, as a root mean square over sites and directions: Zn 227, Al 454 and O 530. The root mean square of all the frequencies at Γ, with the three acoustic ones as zero, is 477 cm⁻¹."]}, "run_times": {"this_calculation": ["Our DFT code, r²SCAN DFPT Γ-point phonons with their ground state (14 atoms, 4×4×4 k-mesh): 59 s on 4 vCPUs (AMD EPYC)."]}}